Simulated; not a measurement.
{"material": "TaN on β-Ga₂O₃(001)", "family": "contacts to zinc oxide and gallium oxide", "design": {"semiconductor": "beta-Ga2O3", "face": "(001)", "contact": "TaN"}, "name": "TaN on β-Ga₂O₃(001)", "semiconductor": "beta-Ga2O3", "semiconductor_face": "(001)", "contact": "TaN", "contact_structure": "rock salt", "contact_space_group": "Fm-3m", "spin": "none, so any magnetic order is left out", "terminating_element": null, "segregated_element": null, "method": "Periodic cells of alternating semiconductor and contact, each with two interfaces and its own orientation of the contact, which takes the strain. The learned potential PET-MAD chose each cell's endings and arrangement. The DFT code then relaxed all but the semiconductor's middle in r²SCAN (PAW, 480 eV). A barrier joins r²SCAN's Fermi level to the bulk's HSE06 band edges through the electrostatic potential in that middle. It and the interface energy are means of the cell's two interfaces. The interface energy is against the bulk semiconductor and a bulk supercell of the strained contact that is free to distort, at the chemical potentials given, which are in the middle of any range that is left free, and against the pure element for any added atoms. That supercell has the area in which the cell was searched, and is at least 8 Å thick. The interface energy with no reservoir has each cell at the potentials that favour it least, of those that the two crystals allow. A relaxation has settled once its forces are under 0.12 eV/Å and the next step promises under 0.03 eV, or once they are under 0.35 eV/Å and two steps have gained under 0.03 eV.", "check_against_measurements": {"summary": "This method failed its comparison with measurements on such contacts. Against published electron barriers of 28 contacts on ZnO and β-Ga₂O₃, it was 0.57 eV off (root mean square), and 0.28 eV too low on average. The difference between two contacts was 0.75 eV off, which is worse than the 0.25 eV of predicting none, as it makes barriers vary with the metal far more than measured ones do. Compounds and interface energies are unchecked. That comparison came before the search was made to favour stoichiometric faces, and a rerun of most of its cases was still worse than predicting none. The calculated gaps of ZnO and β-Ga₂O₃ are only 2.50 and 4.19 eV, against a measured 3.35 (as quoted in Allen's thesis, University of Canterbury, 2008) and 4.88 (as quoted by Mock et al., Physical Review B 96, 245205, 2017), so hole barriers are probably too low. So these values are this method's, and aren't known to be a real contact's.", "properties": {}}, "notes": ["every interface is clean and at 0 K; the search lets the outer 3 to 4 Å of each crystal mix, which for a reactive metal can take up most or all of the contact, as that may be only 11 Å thick", "the search is short and can miss the lowest arrangement, and the barriers have no image lowering or band bending", "the k-mesh is shifted to leave out the zone's centre, so states at a band's very edge aren't sampled; a negative barrier means that the Fermi level lies in the band, and its size is rough", "in choosing the cells, any more or less O than a stoichiometric face has was priced at whichever end of the semiconductor's range of chemical potentials favours it least"], "caution": "Some of these results are doubtful; see the notes after them.", "electron_barrier_eV": -0.03, "hole_barrier_eV": 4.22, "hse06_band_gap_eV": 4.19, "interface_energy_J_per_m2": -1.16, "interface_energy_with_no_reservoir_J_per_m2": 0.54, "values_are": "means over the cells", "cells_without_a_result": 0, "barrier_standard_error_eV": 0.27, "barrier_standard_error_is": "from the 0.27 eV by which such a contact's cells usually scatter", "chemical_potentials_against_the_elements_eV": {"Ga": -2.61, "O": -1.74, "Ta": -0.96, "N": -0.96}, "cells": [{"contact_face": "(100)", "contact_strains_percent": [-1.4, -2.3], "area_angstrom2": 74.5, "formula": "Ga64N48O104Ta46", "electron_barrier_eV": -0.03, "hole_barrier_eV": 4.22, "interface_energy_J_per_m2": -1.16, "k_mesh": [4, 2, 1], "largest_force_eV_per_angstrom": 0.198, "relaxation_settled": false, "thickest_mixed_layer_angstrom": 0.0, "contact_atoms": 94, "contact_atoms_over_3.6_angstrom_from_the_semiconductors": 63, "structure_from_the_learned_potential": {"lattice_angstrom": [[-6.077, 0.0, 0.0], [0.0, -12.256, 0.0], [-0.629, 3.468, 38.186]], "species": ["N", "N", "N", "Ta", "Ta", "Ta", "Ta", "N", "N", "N", "Ta", "Ta", "Ta", "Ta", "N", "N", "N", "N", "N", "N", "N", "N", "Ta", "N", "N", "Ta", "Ta", "Ta", "Ta", "Ta", "Ta", "O", "O", "O", "O", "O", "O", "O", "O", "Ga", "Ga", "Ga", "Ga", "O", "O", "O", "O", "Ga", "Ga", "Ga", "Ga", "O", "O", "O", "O", "O", "O", "O", "O", "Ga", "Ga", "Ga", "Ga", "O", "O", "O", "O", "Ga", "Ga", "Ga", "Ga", "O", "O", "O", "O", "O", "O", "O", "O", "Ga", "Ga", "Ga", "Ga", "O", "O", "O", "O", "Ga", "Ga", "Ga", "Ga", "O", "O", "O", "O", "O", "O", "O", "O", "Ga", "Ga", "Ga", "Ga", "O", "O", "O", "O", "Ga", "Ga", "Ga", "Ga", "O", "O", "O", "O", "O", "O", "O", "O", "Ga", "Ga", "Ga", "Ga", "O", "O", "O", "O", "Ga", "Ga", "Ga", "Ga", "O", "O", "O", "O", "O", "O", "O", "O", "Ga", "Ga", "Ga", "Ga", "O", "O", "O", "O", "Ga", "Ga", "Ga", "Ga", "O", "O", "O", "O", "O", "O", "O", "O", "Ga", "Ga", "Ga", "Ga", "O", "O", "O", "O", "Ga", "Ga", "Ga", "Ga", "O", "O", "O", "O", "O", "O", "O", "O", "Ga", "Ga", "Ga", "Ga", "O", "O", "O", "O", "Ga", "Ga", "Ga", "Ga", "O", "O", "O", "O", "O", "O", "O", "O", "Ta", "Ta", "Ta", "Ta", "Ta", "Ta", "N", "Ta", "N", "N", "N", "N", "N", "N", "N", "N", "Ta", "N", "N", "Ta", "Ta", "N", "Ta", "Ta", "Ta", "Ta", "Ta", "N", "N", "N", "N", "N", "N", "N", "N", "N", "N", "N", "N", "Ta", "Ta", "Ta", "Ta", "Ta", "Ta", "Ta", "Ta", "N", "N", "N", "N", "N", "N", "N", "N", "Ta", "Ta", "Ta", "Ta", "Ta", "Ta", "Ta", "Ta"], "cartesian_positions_angstrom": [[-0.017, -5.341, -15.713], [-3.04, -11.426, -15.634], [-3.029, -5.444, -15.707], [-1.513, -0.75, -15.872], [-4.582, -0.739, -15.871], [-4.535, -3.886, -15.869], [-1.554, -3.869, -15.859], [-3.057, -2.269, -15.718], [-0.009, -11.476, -15.558], [0.005, -2.338, -15.667], [-4.647, -6.936, -15.585], [-1.426, -6.953, -15.575], [-1.426, -9.838, -15.546], [-4.662, -9.836, -15.549], [-3.047, -8.41, -15.061], [0.002, -8.349, -14.554], [-4.475, -3.805, -13.706], [-1.607, -3.798, -13.704], [-1.454, -0.855, -13.679], [-4.633, -0.85, -13.674], [-4.456, -6.497, -13.499], [-1.621, -6.496, -13.494], [-3.042, -2.258, -13.495], [-1.614, -10.278, -13.419], [-4.47, -10.279, -13.421], [0.001, -2.556, -13.455], [-0.007, -11.617, -13.142], [-3.043, -8.856, -13.087], [-3.042, -11.788, -13.058], [-3.038, -5.252, -12.936], [0.002, -7.26, -12.7], [-1.562, -8.325, -11.709], [-4.517, -8.325, -11.707], [-3.043, -2.465, -11.676], [0.0, -2.35, -11.66], [-0.019, -11.905, -11.31], [-3.055, -12.042, -11.231], [-3.039, -5.66, -11.045], [0.0, -6.172, -10.882], [-1.516, -8.946, -10.024], [-4.55, -8.946, -10.021], [-6.075, -2.858, -9.965], [-3.037, -2.916, -9.955], [-3.033, -9.929, -9.79], [-1.49, -3.859, -9.774], [-4.584, -3.859, -9.772], [-6.072, -9.896, -9.739], [-1.487, -5.745, -9.654], [-4.591, -5.745, -9.652], [-6.078, -11.776, -9.455], [-3.04, -11.797, -9.409], [-1.55, -7.533, -8.858], [-4.524, -7.532, -8.857], [-6.075, -1.392, -8.85], [-3.037, -1.433, -8.834], [-3.037, -5.517, -8.227], [-1.516, -11.632, -8.219], [-4.561, -11.632, -8.219], [0.001, -5.537, -8.178], [-3.038, -7.349, -7.42], [-6.076, -7.349, -7.392], [-4.556, -1.309, -7.368], [-1.521, -1.309, -7.368], [-3.039, -9.305, -7.169], [-1.518, -3.204, -7.153], [-4.558, -3.204, -7.152], [-0.0, -9.292, -7.15], [-3.038, -4.235, -6.832], [-0.0, -4.227, -6.817], [-1.519, -10.262, -6.787], [-4.558, -10.262, -6.786], [-4.552, -7.035, -6.278], [-3.038, -0.88, -6.284], [-1.524, -7.035, -6.278], [-0.0, -0.889, -6.286], [-4.559, -10.794, -5.065], [-3.039, -4.65, -5.067], [-1.519, -10.793, -5.065], [-0.001, -4.652, -5.058], [-4.557, -7.505, -4.484], [-3.038, -1.377, -4.484], [-1.519, -7.505, -4.484], [0.0, -1.377, -4.484], [-4.557, -2.371, -4.196], [-3.038, -8.498, -4.196], [-1.519, -2.371, -4.196], [0.0, -8.498, -4.196], [-4.557, -4.28, -3.866], [-3.038, -10.408, -3.866], [-1.519, -4.28, -3.866], [0.0, -10.408, -3.866], [-4.557, -6.171, -3.178], [-3.038, -0.043, -3.178], [-1.519, -6.171, -3.178], [0.0, -0.043, -3.178], [-4.557, -10.242, -2.462], [-3.038, -4.115, -2.462], [-1.519, -10.242, -2.462], [0.0, -4.115, -2.462], [-4.557, -12.133, -1.775], [-3.038, -6.005, -1.775], [-1.519, -12.133, -1.775], [0.0, -6.005, -1.775], [-4.557, -1.787, -1.445], [-3.038, -7.915, -1.445], [-1.519, -1.787, -1.445], [0.0, -7.915, -1.445], [-4.557, -8.908, -1.156], [-3.038, -2.78, -1.156], [-1.519, -8.908, -1.156], [0.0, -2.78, -1.156], [-4.557, -5.652, -0.616], [-3.038, -11.78, -0.616], [-1.519, -5.652, -0.616], [0.0, -11.78, -0.616], [-4.557, -9.376, 0.616], [-3.038, -3.248, 0.616], [-1.519, -9.376, 0.616], [0.0, -3.248, 0.616], [-4.557, -6.119, 1.156], [-3.038, -12.247, 1.156], [-1.519, -6.119, 1.156], [0.0, -12.247, 1.156], [-4.557, -0.985, 1.445], [-3.038, -7.113, 1.445], [-1.519, -0.985, 1.445], [0.0, -7.113, 1.445], [-4.557, -2.894, 1.775], [-3.038, -9.022, 1.775], [-1.519, -2.894, 1.775], [0.0, -9.022, 1.775], [-4.557, -4.785, 2.462], [-3.038, -10.913, 2.462], [-1.519, -4.785, 2.462], [0.0, -10.913, 2.462], [-4.557, -8.857, 3.178], [-3.038, -2.729, 3.178], [-1.519, -8.857, 3.178], [0.0, -2.729, 3.178], [-4.557, -10.747, 3.866], [-3.038, -4.619, 3.866], [-1.519, -10.747, 3.866], [0.0, -4.619, 3.866], [-4.557, -0.401, 4.196], [-3.038, -6.529, 4.196], [-1.519, -0.401, 4.196], [0.0, -6.529, 4.196], [-4.557, -7.522, 4.484], [-3.038, -1.394, 4.484], [-1.519, -7.522, 4.484], [0.0, -1.394, 4.484], [-4.549, -4.25, 5.073], [-3.046, -10.378, 5.068], [-1.512, -4.24, 5.063], [-0.007, -10.377, 5.057], [-4.522, -7.984, 6.279], [-3.069, -1.874, 6.289], [-1.5, -7.986, 6.276], [-0.022, -1.869, 6.291], [-0.045, -10.88, 6.789], [-3.07, -10.863, 6.81], [-1.479, -4.709, 6.806], [-4.519, -4.711, 6.824], [-1.562, -11.876, 7.14], [-6.041, -5.717, 7.153], [-2.99, -5.709, 7.184], [-4.599, -11.857, 7.183], [0.023, -7.632, 7.355], [-3.001, -7.636, 7.389], [-1.547, -1.529, 7.396], [-4.588, -1.53, 7.413], [-6.033, -9.491, 8.099], [-2.971, -9.5, 8.168], [-1.568, -3.372, 8.182], [-4.608, -3.377, 8.212], [-4.485, -7.472, 8.864], [-1.465, -7.536, 8.896], [-3.098, -1.362, 8.912], [-0.055, -1.397, 8.928], [-4.518, -9.375, 9.301], [-3.095, -3.215, 9.486], [-0.127, -3.2, 9.655], [-1.338, -9.305, 9.692], [-1.264, -11.184, 9.671], [-0.205, -5.085, 9.722], [-3.242, -5.059, 9.784], [-4.329, -11.167, 9.766], [-1.715, -6.047, 9.96], [-4.748, -6.029, 9.998], [-5.866, -12.177, 10.016], [-2.819, -12.138, 10.014], [-5.68, -9.107, 10.819], [-1.835, -3.167, 10.989], [-4.989, -3.246, 11.167], [-2.41, -9.448, 11.29], [-2.198, -0.524, 11.554], [-5.244, -0.536, 11.563], [-2.043, -6.708, 11.573], [-5.093, -6.528, 11.699], [-5.256, -8.152, 12.483], [-2.069, -3.309, 12.906], [-5.1, -3.457, 13.052], [-2.255, -9.731, 13.149], [-2.111, -6.249, 13.356], [-5.259, -0.258, 13.376], [-3.563, -4.817, 13.396], [-2.133, -0.494, 13.398], [-0.644, -4.826, 13.504], [-0.702, -11.104, 13.513], [-0.57, -1.953, 13.577], [-3.665, -11.149, 13.538], [-3.67, -1.971, 13.585], [-3.594, -8.115, 13.549], [-0.762, -8.077, 13.568], [-5.207, -6.49, 15.581], [-0.605, -4.958, 15.734], [-5.216, -9.551, 15.552], [-2.108, -3.45, 15.578], [-3.685, -4.942, 15.641], [-0.604, -11.065, 15.738], [-2.149, -6.517, 15.553], [-3.752, -8.038, 15.707], [-0.58, -8.067, 15.716], [-0.682, -1.884, 15.78], [-3.758, -11.025, 15.744], [-3.611, -1.968, 15.797], [-5.157, -0.426, 15.569], [-2.168, -9.57, 15.509], [-5.218, -3.382, 15.609], [-2.208, -0.301, 15.614], [-3.635, -11.144, 18.037], [-3.693, -7.974, 18.087], [-3.641, -5.02, 18.561], [-3.698, -1.891, 18.077], [-0.687, -11.03, 18.063], [-0.626, -7.946, 18.095], [-0.65, -4.976, 18.14], [-0.596, -2.052, 18.071], [-5.177, -9.557, 17.801], [-5.126, -6.402, 17.808], [-5.084, -3.572, 17.826], [-5.263, -0.358, 17.776], [-2.192, -9.489, 17.757], [-2.221, -6.42, 17.751], [-2.236, -3.537, 17.827], [-2.082, -0.433, 17.789], [-2.199, -9.506, 19.982], [-2.138, -6.542, 20.284], [-2.175, -3.388, 20.222], [-2.105, -0.423, 20.008], [-5.168, -9.606, 20.008], [-5.212, -6.497, 20.274], [-5.153, -3.459, 20.191], [-5.245, -0.299, 19.992], [-3.718, -8.031, 20.374], [-3.655, -4.986, 20.647], [-3.723, -1.858, 20.291], [-3.628, -11.135, 20.284], [-0.614, -8.049, 20.391], [-0.639, -4.95, 20.405], [-0.574, -1.945, 20.305], [-0.693, -11.044, 20.309]]}, "structure_relaxed_in_r2scan": {"lattice_angstrom": [[-6.077, 0.0, 0.0], [0.0, -12.256, 0.0], [-0.571, 3.662, 38.105]], "species": ["N", "N", "N", "Ta", "Ta", "Ta", "Ta", "N", "N", "N", "Ta", "Ta", "Ta", "Ta", "N", "N", "N", "N", "N", "N", "N", "N", "Ta", "N", "N", "Ta", "Ta", "Ta", "Ta", "Ta", "Ta", "O", "O", "O", "O", "O", "O", "O", "O", "Ga", "Ga", "Ga", "Ga", "O", "O", "O", "O", "Ga", "Ga", "Ga", "Ga", "O", "O", "O", "O", "O", "O", "O", "O", "Ga", "Ga", "Ga", "Ga", "O", "O", "O", "O", "Ga", "Ga", "Ga", "Ga", "O", "O", "O", "O", "O", "O", "O", "O", "Ga", "Ga", "Ga", "Ga", "O", "O", "O", "O", "Ga", "Ga", "Ga", "Ga", "O", "O", "O", "O", "O", "O", "O", "O", "Ga", "Ga", "Ga", "Ga", "O", "O", "O", "O", "Ga", "Ga", "Ga", "Ga", "O", "O", "O", "O", "O", "O", "O", "O", "Ga", "Ga", "Ga", "Ga", "O", "O", "O", "O", "Ga", "Ga", "Ga", "Ga", "O", "O", "O", "O", "O", "O", "O", "O", "Ga", "Ga", "Ga", "Ga", "O", "O", "O", "O", "Ga", "Ga", "Ga", "Ga", "O", "O", "O", "O", "O", "O", "O", "O", "Ga", "Ga", "Ga", "Ga", "O", "O", "O", "O", "Ga", "Ga", "Ga", "Ga", "O", "O", "O", "O", "O", "O", "O", "O", "Ga", "Ga", "Ga", "Ga", "O", "O", "O", "O", "Ga", "Ga", "Ga", "Ga", "O", "O", "O", "O", "O", "O", "O", "O", "Ta", "Ta", "Ta", "Ta", "Ta", "Ta", "N", "Ta", "N", "N", "N", "N", "N", "N", "N", "N", "Ta", "N", "N", "Ta", "Ta", "N", "Ta", "Ta", "Ta", "Ta", "Ta", "N", "N", "N", "N", "N", "N", "N", "N", "N", "N", "N", "N", "Ta", "Ta", "Ta", "Ta", "Ta", "Ta", "Ta", "Ta", "N", "N", "N", "N", "N", "N", "N", "N", "Ta", "Ta", "Ta", "Ta", "Ta", "Ta", "Ta", "Ta"], "cartesian_positions_angstrom": [[-0.008, -5.456, -15.787], [-3.042, -11.487, -15.622], [-3.043, -5.519, -15.822], [-1.53, -0.817, -15.872], [-4.542, -0.828, -15.864], [-4.558, -3.924, -15.879], [-1.525, -3.937, -15.877], [-3.034, -2.37, -15.67], [0.006, -11.56, -15.535], [-0.007, -2.375, -15.611], [-4.661, -7.038, -15.593], [-1.422, -7.049, -15.59], [-1.428, -9.924, -15.546], [-4.658, -9.912, -15.545], [-3.043, -8.507, -15.16], [-0.001, -8.475, -14.566], [-4.467, -3.901, -13.675], [-1.61, -3.904, -13.672], [-1.489, -0.89, -13.651], [-4.588, -0.893, -13.643], [-4.418, -6.593, -13.527], [-1.668, -6.6, -13.523], [-3.039, -2.345, -13.487], [-1.642, -10.32, -13.422], [-4.436, -10.321, -13.423], [-0.001, -2.625, -13.485], [0.001, -11.685, -13.211], [-3.037, -8.801, -13.168], [-3.039, -11.801, -13.014], [-3.04, -5.301, -12.917], [-0.001, -7.393, -12.829], [-1.559, -8.364, -11.725], [-4.514, -8.362, -11.726], [-3.036, -2.457, -11.652], [-0.003, -2.384, -11.674], [-0.0, -11.91, -11.352], [-3.036, -12.028, -11.181], [-3.039, -5.692, -10.998], [-0.0, -6.174, -10.831], [-1.517, -8.939, -10.03], [-4.558, -8.938, -10.032], [-6.077, -2.872, -9.982], [-3.038, -2.916, -9.94], [-3.038, -9.897, -9.719], [-1.497, -3.856, -9.717], [-4.58, -3.855, -9.719], [-6.076, -9.894, -9.702], [-1.474, -5.752, -9.679], [-4.604, -5.752, -9.678], [-6.076, -11.785, -9.492], [-3.038, -11.77, -9.37], [-1.549, -7.537, -8.831], [-4.527, -7.537, -8.832], [-6.077, -1.402, -8.84], [-3.038, -1.438, -8.796], [-3.038, -5.528, -8.182], [-1.505, -11.641, -8.189], [-4.571, -11.641, -8.189], [0.0, -5.54, -8.134], [-3.038, -7.347, -7.431], [-6.076, -7.344, -7.405], [-4.556, -1.306, -7.379], [-1.52, -1.306, -7.379], [-3.038, -9.294, -7.088], [-1.519, -3.192, -7.069], [-4.558, -3.192, -7.069], [-0.0, -9.278, -7.084], [-3.038, -4.237, -6.832], [0.0, -4.225, -6.816], [-1.516, -10.272, -6.793], [-4.561, -10.271, -6.793], [-4.552, -7.028, -6.257], [-3.038, -0.876, -6.264], [-1.525, -7.027, -6.257], [0.0, -0.89, -6.271], [-4.559, -10.773, -5.038], [-3.038, -4.64, -5.039], [-1.517, -10.774, -5.038], [-0.0, -4.642, -5.03], [-4.557, -7.505, -4.484], [-3.038, -1.377, -4.484], [-1.519, -7.505, -4.484], [0.0, -1.377, -4.484], [-4.557, -2.371, -4.196], [-3.038, -8.498, -4.196], [-1.519, -2.371, -4.196], [0.0, -8.498, -4.196], [-4.557, -4.28, -3.866], [-3.038, -10.408, -3.866], [-1.519, -4.28, -3.866], [0.0, -10.408, -3.866], [-4.557, -6.171, -3.178], [-3.038, -0.043, -3.178], [-1.519, -6.171, -3.178], [0.0, -0.043, -3.178], [-4.557, -10.242, -2.462], [-3.038, -4.115, -2.462], [-1.519, -10.242, -2.462], [0.0, -4.115, -2.462], [-4.557, -12.133, -1.775], [-3.038, -6.005, -1.775], [-1.519, -12.133, -1.775], [0.0, -6.005, -1.775], [-4.557, -1.787, -1.445], [-3.038, -7.915, -1.445], [-1.519, -1.787, -1.445], [0.0, -7.915, -1.445], [-4.557, -8.908, -1.156], [-3.038, -2.78, -1.156], [-1.519, -8.908, -1.156], [0.0, -2.78, -1.156], [-4.557, -5.652, -0.616], [-3.038, -11.78, -0.616], [-1.519, -5.652, -0.616], [0.0, -11.78, -0.616], [-4.557, -9.376, 0.616], [-3.038, -3.248, 0.616], [-1.519, -9.376, 0.616], [0.0, -3.248, 0.616], [-4.557, -6.119, 1.156], [-3.038, -12.247, 1.156], [-1.519, -6.119, 1.156], [0.0, -12.247, 1.156], [-4.557, -0.985, 1.445], [-3.038, -7.113, 1.445], [-1.519, -0.985, 1.445], [0.0, -7.113, 1.445], [-4.557, -2.894, 1.775], [-3.038, -9.022, 1.775], [-1.519, -2.894, 1.775], [0.0, -9.022, 1.775], [-4.557, -4.785, 2.462], [-3.038, -10.913, 2.462], [-1.519, -4.785, 2.462], [0.0, -10.913, 2.462], [-4.557, -8.857, 3.178], [-3.038, -2.729, 3.178], [-1.519, -8.857, 3.178], [0.0, -2.729, 3.178], [-4.557, -10.747, 3.866], [-3.038, -4.619, 3.866], [-1.519, -10.747, 3.866], [0.0, -4.619, 3.866], [-4.557, -0.401, 4.196], [-3.038, -6.529, 4.196], [-1.519, -0.401, 4.196], [0.0, -6.529, 4.196], [-4.557, -7.522, 4.484], [-3.038, -1.394, 4.484], [-1.519, -7.522, 4.484], [0.0, -1.394, 4.484], [-4.551, -4.27, 5.042], [-3.045, -10.4, 5.039], [-1.513, -4.259, 5.034], [-0.008, -10.402, 5.036], [-4.53, -7.997, 6.248], [-3.066, -1.878, 6.263], [-1.493, -8.01, 6.248], [-0.028, -1.876, 6.267], [-0.048, -10.894, 6.8], [-3.073, -10.884, 6.806], [-1.487, -4.702, 6.814], [-4.521, -4.727, 6.822], [-1.564, -11.903, 7.07], [-6.05, -5.739, 7.06], [-2.993, -5.744, 7.063], [-4.599, -11.892, 7.076], [0.024, -7.647, 7.369], [-2.999, -7.658, 7.383], [-1.554, -1.56, 7.427], [-4.589, -1.551, 7.422], [-6.017, -9.506, 8.064], [-2.994, -9.51, 8.096], [-1.581, -3.389, 8.15], [-4.609, -3.388, 8.141], [-4.483, -7.477, 8.805], [-1.458, -7.54, 8.844], [-3.102, -1.374, 8.88], [-0.062, -1.394, 8.893], [-4.496, -9.391, 9.297], [-3.22, -3.203, 9.596], [-0.148, -3.208, 9.645], [-1.296, -9.298, 9.716], [-1.302, -11.181, 9.621], [-0.136, -5.1, 9.651], [-3.196, -5.087, 9.658], [-4.37, -11.204, 9.665], [-1.655, -6.031, 9.925], [-4.685, -6.043, 9.987], [-5.926, -12.188, 10.048], [-2.866, -12.144, 10.019], [-5.667, -9.104, 10.769], [-1.738, -3.2, 10.891], [-4.798, -3.226, 10.988], [-2.46, -9.396, 11.202], [-2.106, -0.575, 11.473], [-5.146, -0.536, 11.519], [-2.025, -6.679, 11.521], [-5.046, -6.564, 11.659], [-5.173, -8.179, 12.485], [-2.012, -3.34, 12.819], [-4.97, -3.383, 13.013], [-2.162, -9.673, 13.086], [-2.045, -6.199, 13.314], [-5.166, -0.19, 13.358], [-3.497, -4.746, 13.38], [-2.07, -0.31, 13.327], [-0.586, -4.719, 13.427], [-0.579, -11.004, 13.375], [-0.553, -1.914, 13.516], [-3.627, -11.055, 13.429], [-3.576, -1.926, 13.508], [-3.513, -8.01, 13.516], [-0.682, -7.968, 13.507], [-5.185, -6.442, 15.616], [-0.546, -4.817, 15.695], [-5.155, -9.483, 15.398], [-2.064, -3.362, 15.496], [-3.638, -4.862, 15.633], [-0.546, -10.966, 15.632], [-2.062, -6.421, 15.504], [-3.655, -7.998, 15.65], [-0.538, -8.04, 15.652], [-0.574, -1.849, 15.715], [-3.66, -10.859, 15.628], [-3.567, -1.914, 15.71], [-5.075, -0.272, 15.495], [-2.08, -9.509, 15.342], [-5.124, -3.341, 15.441], [-2.133, -0.235, 15.491], [-3.617, -11.034, 17.846], [-3.623, -7.929, 18.05], [-3.597, -4.906, 18.516], [-3.616, -1.856, 17.959], [-0.592, -10.956, 17.95], [-0.578, -7.85, 18.001], [-0.566, -4.938, 18.06], [-0.576, -2.018, 17.99], [-5.164, -9.452, 17.68], [-5.016, -6.308, 17.773], [-5.045, -3.505, 17.745], [-5.247, -0.324, 17.665], [-2.101, -9.448, 17.63], [-2.19, -6.323, 17.692], [-2.177, -3.52, 17.751], [-1.999, -0.346, 17.678], [-2.096, -9.537, 19.864], [-2.104, -6.415, 20.228], [-2.099, -3.331, 20.183], [-2.088, -0.23, 19.893], [-5.138, -9.526, 19.909], [-5.125, -6.428, 20.252], [-5.121, -3.339, 20.158], [-5.131, -0.225, 19.888], [-3.601, -8.015, 20.3], [-3.607, -4.893, 20.59], [-3.607, -1.749, 20.176], [-3.612, -11.031, 20.26], [-0.602, -7.984, 20.317], [-0.574, -4.884, 20.426], [-0.562, -1.745, 20.162], [-0.579, -10.998, 20.293]]}}], "notes_on_the_results": {"notes": ["in cell 1 the two interfaces together hold much more O than the semiconductor's formula gives, as the search could add and remove atoms; a real contact with less O to draw on could have another barrier", "the relaxation of cell 1 stopped before it had settled, so those values aren't a fully relaxed interface's", "at this strain the contact's ideal crystal is unstable, and distorts in the cell as it does in the bulk; the interface energy is rough, since a thin film needn't distort just as that bulk does, and each 0.03 eV an atom between them is worth about 0.3 J/m², or 26% of the interface energy", "at electron barriers under 0.31 eV the Fermi level is inside r²SCAN's own conduction band, whose electrons may hold the barrier up", "a negative interface energy may mean that the two crystals gain by reacting, or may come from where a free chemical potential was put in its range. The barrier is that of the arrangements found, and another search could give a different one", "the search could add or remove atoms at the chemical potentials given, as if from a reservoir, and the interface energy includes what that gained; had the two crystals been their only source, with pure elements left over, the same cells would give 0.54 J/m², or less if those elements reacted in turn", "the valence edge is the highest level on the k-mesh, without spin–orbit coupling, so the gap and the hole barrier may be a little over this method's converged values"]}, "run_times": ["structure search with the learned potential PET-MAD, 4 runs (196 to 262 atoms): 754 to 1,308 s each on 16 vCPUs (AMD EPYC, Intel Xeon).", "r²SCAN relaxation (262 atoms): 1,205 s on 16 vCPUs (AMD EPYC).", "r²SCAN single point (262 atoms): 926 s on 16 vCPUs (AMD EPYC).", "relaxation of the strained bulk contact with the learned potential PET-MAD (2 atoms): 13 s on 4 vCPUs (AMD EPYC).", "relaxations of a shaken bulk supercell with the learned potential PET-MAD (64 atoms): 53 s on 16 vCPUs (AMD EPYC).", "r²SCAN relaxation of a bulk supercell of the contact in the DFT code (64 atoms): 183 s on 16 vCPUs (AMD EPYC).", "r²SCAN single point of a bulk supercell of the contact in the DFT code, 2 runs (64 atoms): 64 to 281 s each on 16 vCPUs (Intel Xeon).", "r²SCAN single points of the bulk references in the DFT code (2 atoms): 9 s on 8 vCPUs (Intel Xeon)."]}